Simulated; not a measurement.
{"formula": "Cu2B2SeS3", "space_group": "C2", "property": "Raman spectrum", "method": {"name": "harmonic modes at Γ, from force constants, Born charges and Raman tensors by perturbation theory in r²SCAN, with Placzek's formula for a powder's areas at 532 nm and 300 K, off resonance", "program": "The DFT code, with our own scripts for the modes, their symmetries and their areas", "known_error": "In our tests on 40 insulators, half of 110 measured Raman lines were met within 1.4%, and nine in ten within 7%; the line of largest area was the one that is measured strongest in 8 of 10 crystals (whose spectra we took from memory), and no efficiency was set against a measured one."}, "notes": ["Strongest means of largest area. Widths aren't calculated, and a narrow line may stand taller.", "Only a few kinds of bond are examined in naming a mode's motion, so it may also stretch others.", "The remaining notes are on the crystal's structure and ground state.", "r²SCAN puts Cu's and Ag's filled d levels too high, so such a compound's gap is typically 0.6 to 1.1 eV too narrow, and can close."], "caution": "Some of these results are doubtful; see the notes after them.", "structure": {"cell": {"a": 10.436, "b": 5.014, "c": 5.116, "beta": 118.37}, "sites": [["Cu", "4c", 0.1335, 0, 0.8728], ["B", "4c", 0.1283, 0.5226, 0.3879], ["Se", "2a", 0, 0.3104, 0], ["S", "2b", 0, 0.7168, 0.5], ["S", "4c", 0.2499, 0.7674, 0.3059]], "relaxed_in": "r²SCAN", "starting_structure": "a calculated one from the Open Quantum Materials Database"}, "values": {"lines_allowed_by_symmetry": 21, "strongest_line_cm-1": 352, "strongest_line_percent_of_area": 12, "strongest_line_efficiency_1e-9_per_cm_per_sr": 360, "total_efficiency_1e-9_per_cm_per_sr": 3000, "lines": [{"frequency_cm-1": 90, "symmetry": "B", "area_percent_of_strongest": 21, "kinetic_energy_and_motion": "Cu 76%"}, {"frequency_cm-1": 102, "symmetry": "A", "area_percent_of_strongest": 10, "kinetic_energy_and_motion": "Cu 78%"}, {"frequency_cm-1": 124, "symmetry": "A", "area_percent_of_strongest": 54, "kinetic_energy_and_motion": "Cu 95%"}, {"frequency_cm-1": 154, "symmetry": "B", "area_percent_of_strongest": 36, "kinetic_energy_and_motion": "Cu 54%, Se 30%"}, {"frequency_cm-1": 187, "symmetry": "B", "area_percent_of_strongest": 15, "kinetic_energy_and_motion": "Cu 54%, S 23%, Se 16%"}, {"frequency_cm-1": 189, "symmetry": "A", "area_percent_of_strongest": 21, "kinetic_energy_and_motion": "Cu 63%, Se 17%, S 15%"}, {"frequency_cm-1": 238, "symmetry": "B", "area_percent_of_strongest": 8, "kinetic_energy_and_motion": "Se 57%, Cu 21%, S 18%"}, {"frequency_cm-1": 265, "symmetry": "A", "area_percent_of_strongest": 14, "kinetic_energy_and_motion": "S 42%, Se 41%"}, {"frequency_cm-1": 294, "symmetry": "B", "area_percent_of_strongest": 99, "kinetic_energy_and_motion": "S 55%, Se 28%"}, {"frequency_cm-1": 309, "symmetry": "A", "area_percent_of_strongest": 47, "kinetic_energy_and_motion": "S 85%"}, {"frequency_cm-1": 335, "symmetry": "B", "area_percent_of_strongest": 4, "kinetic_energy_and_motion": "S 88%"}, {"frequency_cm-1": 350, "symmetry": "B", "area_percent_of_strongest": 11, "kinetic_energy_and_motion": "S 93%"}, {"frequency_cm-1": 352, "symmetry": "A", "area_percent_of_strongest": 100, "kinetic_energy_and_motion": "S 88%"}, {"frequency_cm-1": 381, "symmetry": "A", "area_percent_of_strongest": 78, "kinetic_energy_and_motion": "S 94%"}, {"frequency_cm-1": 399, "symmetry": "B", "area_percent_of_strongest": 27, "kinetic_energy_and_motion": "S 90%"}, {"frequency_cm-1": 533, "symmetry": "B", "area_percent_of_strongest": 19, "kinetic_energy_and_motion": "B 79%, S 18%; stretches B–Se and B–S"}, {"frequency_cm-1": 559, "symmetry": "A", "area_percent_of_strongest": 99, "kinetic_energy_and_motion": "B 86%; stretches B–S"}, {"frequency_cm-1": 564, "symmetry": "B", "area_percent_of_strongest": 45, "kinetic_energy_and_motion": "B 82%, S 18%; stretches B–S"}, {"frequency_cm-1": 608, "symmetry": "A", "area_percent_of_strongest": 89, "kinetic_energy_and_motion": "B 95%; stretches B–S and B–Se"}, {"frequency_cm-1": 636, "symmetry": "A", "area_percent_of_strongest": 25, "kinetic_energy_and_motion": "B 87%; stretches B–S"}, {"frequency_cm-1": 643, "symmetry": "B", "area_percent_of_strongest": 5, "kinetic_energy_and_motion": "B 85%; stretches B–S"}], "optical_modes_by_where_symmetry_allows_them": {"Raman and infrared": "10A + 11B"}, "mean_electronic_permittivity": 8.08}, "ground_state": {"method": "r²SCAN", "program": "dft", "energy_above_hull_meV_per_atom": 21, "magnetic_order": "none"}, "notes_on_the_results": {"notes": ["The line at 294 cm⁻¹ is 99% as strong as the strongest, so a small error could make them change places.", "In the vibration at 352 cm⁻¹, with the largest move of an atom taken as 0.1 Å, the first-order changes of length include 0.00 to +0.04 Å for B–S (1.95 Å long), +0.03 Å for B–Se (2.08 Å long) and −0.07 to −0.01 Å for Cu–S (2.25 to 2.28 Å long, and changing most at 2.25).", "For the three strongest lines, the sites with at least 15% of the kinetic energy are: S1 (57%) and S2 (31%) in the A line at 352 cm⁻¹; S2 (47%) and Se (28%) in the B line at 294 cm⁻¹; B (86%) in the A line at 559 cm⁻¹. An element's sites are numbered in the structure's order.", "With a least direct gap of only 1.80 eV in r²SCAN, the Raman strengths are rough, and in our test a gap of 1.2 eV gave ZnO the wrong strongest line. They grow fast as a gap narrows, so any error in the gap shows in them, and a laser of 2.33 eV that is near the real gap, or above it, gives other strengths, by resonance.", "Polar modes are given at their transverse frequencies, with only the Raman area that is scattered within about 15 cm⁻¹ of those. Their longitudinal and oblique waves scatter at other frequencies, up to 669 cm⁻¹, and are left out of the lines, the total and the shares.", "A separate calculation of its harmonic spectrum, by frozen waves, found no imaginary mode at its own wavevectors."]}, "run_times": {"this_property": ["r²SCAN DFPT Γ-point phonons, permittivity and Born charges with their ground state (8 atoms, 128 k-points, further k-points of its own for the field's response): 28 s on 16 vCPUs (AMD EPYC).", "r²SCAN DFPT Raman tensors and χ⁽²⁾ with their ground state (8 atoms, 5×5×5 k-mesh, 7×7×7 k-mesh for the density and further k-points of its own for the field's response): 92 s on 16 vCPUs (AMD EPYC).", "Together these used 32 vCPU-minutes."]}}